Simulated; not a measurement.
{"property": "binding of a point defect to a dislocation", "host": "Ge", "host_structure": "diamond-cubic", "dislocation": "perfect screw dislocation", "burgers_vector": "1/2⟨110⟩, 4.02 Å long", "line": "⟨110⟩", "form": "glide set, reconstructed with a double period, which in r²SCAN lies 0.06 eV/Å above the lowest form found", "defect": "Ti in place of Ge", "series": ["Substitutes for Ge, and its vacancy, at the perfect screw dislocation (glide set) in Ge, by defect", "Ti in place of Ge at the dislocations of Ge, by dislocation", "Substitutional Ti at the perfect screw dislocation (glide set) in diamond-cubic elements, by host"], "definition": "The defect's energy in the perfect crystal less that at its best place found at the core, each over the same cell without it, so that a positive value means attraction. The defect is defined by the atoms added and removed, and may take any shape. The main value has the Fermi level 48% of the way up each method's own gap, which is about as near to the middle as the clean cores stay neutral in HSE06, and on each side the charge that HSE06 makes stable there, among those found. The cores' own bands keep their filling.", "cell": "A periodic cell of 576 atoms, 16.1 Å long along the line, has two straight dislocations of opposite sign. Each lies 20 Å from the nearest other, and the cell was strained to cancel its mean stress, except along the line. They were begun undissociated, and the cell is too small for widely split partials. One dislocation takes the defect.", "method": "Plane-wave PAW DFT in our DFT code, at 0 K, with no vibrations or spin–orbit coupling. Every run has a cutoff of 330 eV (the middle of its fade, and below the program's default for many elements), with our DFT code's larger frozen core for Ge, and Gaussian smearing of 0.01 eV. r²SCAN relaxed the structures, at its own lattice. The values in HSE06 and a dielectric-dependent r²SCAN hybrid (5.6% exact exchange, which is 1/ε∞ in r²SCAN) are single points on those. Each supercell's energy follows our DFT code's search for lower electronic states, magnetic ones included. The reference is a perfect supercell of 576 atoms with the same length along the line. Forces are under 0.02 eV/Å, at the k-point (¼, ¼, ¼). Charged cells have Kumagai and Oba's correction, with r²SCAN's static permittivity (a mean of 17.7), and the two cells are aligned by the potential at the atoms farthest from the cores. A charge counts only where our own test finds its carriers bound to the defect, and not spread through the cell or along a core. A carrier that only a hybrid's own relaxation would trap is missed.", "search": "At the core the learned potential PET-MAD made 63 relaxations, from unlike sites and from random leaps. At each charge of the main search another learned potential relaxed 43 starts. DFT relaxed 21 structures: the lowest of those and some sites picked for their strain or bonding, and at other charges its own lowest and some with a bond opened. The perfect crystal was searched likewise, with 8 in DFT.", "known_errors": "This kind of calculation missed its small check against measurements. In Si, r²SCAN binds neutral O 44% and neutral B 90% more strongly than measured, and neutral Au 53% more weakly, though measurements average over sites. A weaker check of sites, mostly against images of nitride alloys, passed with 9 of 10: in eight cases in GaN, AlN and diamond (four from one experiment) r²SCAN puts the solute on the observed side of the core, as its size alone would, and in GaN it picks the dislocation that gathers more Al, but not the one that gathers more Mg. Binding energies in other hosts, and the charge levels, are unchecked. In 15 repeats, a cell with 1.8 times the atoms changed r²SCAN's binding by 0.025 eV (3%) on average, and by up to 0.08 eV (20%) for a charged dopant in GaAs. In 5, a longer line changed it by 0.016 eV (1%) on average. In 29 random cases, two searches from different seeds, one twice as wide and neither with exchanges of atoms, gave main values within 0.05 eV in 25. For a vacancy and an interstitial in SiC they differed by 0.6 and 0.7 eV (19 and 66%). In 6 cases the energy at some charge differed by over 0.1 eV, so the other charges and the levels are less sure. On 67 bindings in 14 semiconductors, r²SCAN in VASP differed by 0.024 eV (2%) on average, and at most by 0.18 eV (43%), for Cu in InP. That leaves out five in which VASP ended in another spin state, and those in which it gave no value. In 58 tests of r²SCAN, PBEsol and RPBE on small cells, these settings gave forces within 0.5% of those at 600 eV with the default cores.", "doubts": ["Some of these results are doubtful; see the notes after them."], "charge": {"at_the_core": -1, "in_the_perfect_crystal": 0}, "binding_energy_eV": {"r²SCAN": 1.14, "HSE06": 1.39, "dielectric-dependent r²SCAN hybrid": 1.17}, "agreement": "All find attraction. They span 0.25 eV, or 20% of their mean size.", "by_charge": {"+2": {"r²SCAN at the core": "leaves holes in a band", "r²SCAN in the perfect crystal": "leaves holes in a band"}, "0": {"r²SCAN at the core": "5 Ge at 2.46–2.83 Å, 0.0 μB", "r²SCAN in the perfect crystal": "4 Ge at 2.52 Å, 0.0 μB", "binding_eV": {"r²SCAN": 1.1, "HSE06": 1.16}}, "−1": {"r²SCAN at the core": "5 Ge at 2.49–2.85 Å, 1.0 μB", "r²SCAN in the perfect crystal": "4 Ge at 2.51–2.52 Å, 1.0 μB", "binding_eV": {"r²SCAN": 1.33, "HSE06": 1.39}}, "−2": {"r²SCAN at the core": "6 Ge at 2.34–2.92 Å, 0.0 μB, but not stable while the clean core is neutral, so the core itself may hold these carriers", "r²SCAN in the perfect crystal": "9 Ge at 2.60–2.97 Å, 2.0 μB, and metastable, as freeing carriers to a band gains 0.83 eV"}}, "charge_levels": {"about": "Transitions between the charges that count, in eV above the perfect crystal's valence edge, so with no shallow, hydrogen-like ones. HSE06 has only the charges that r²SCAN makes stable in or near its gap, at the core or in the crystal. The core's are given only within the window in which the clean core stays neutral, as judged by the clean array's bands and by opening a bond to trap two carriers.", "r²SCAN": {"crystal's_gap": 0.34, "in_the_perfect_crystal": "none found", "window": [0.05, 0.15], "at_the_core": "none found", "binding_eV_with_the_Fermi_level_at_the_window's_ends": [1.1, 1.13]}, "HSE06": {"crystal's_gap": 0.77, "in_the_perfect_crystal": {"0/−1": 0.38}, "window": [0.17, 0.42], "at_the_core": "none found", "binding_eV_with_the_Fermi_level_at_the_window's_ends": [1.19, 1.39]}}, "by_place": {"about": "r²SCAN's binding at each unlike place that it relaxed, with the charge 0 there and in the perfect crystal.", "columns": ["x from the core's middle (Å)", "y", "the clean site's volume (% over the crystal's)", "nearest atoms", "binding (eV)"], "rows": [[-0.1, 0.7, 5.3, "5 Ge at 2.46–2.83 Å", 1.1], [0.7, 0.1, 5.5, "5 Ge at 2.46–2.85 Å", 1.07], [1.0, 4.4, 2.8, "6 Ge at 2.50–3.03 Å", 0.81], [0.3, -2.3, 5.5, "5 Ge at 2.48–2.77 Å", 0.81], [-3.5, 0.4, -3.3, "5 Ge at 2.41–2.71 Å", 0.68], [-9.8, -10.3, 0.3, "4 Ge at 2.52–2.53 Å", 0.02, "between the dislocations"]]}, "structures_in_r²SCAN": {"about": "Of the main states. Atoms are given in Å from the guest, with z along the line, and at the core y normal to {111}. The crystal's nearest neighbours are 2.46 Å apart. A Löwdin charge depends on its basis, and suits only a comparison of the two places.", "clean_core": {"period_ang": 8.03, "in_8.03_ang_of_line": {"rings_of_3_4_5_or_7_atoms": {"5": 4, "7": 8}, "atoms_without_their_four_usual_neighbours": {}}, "shortest_and_longest_bonds_ang": {"Ge–Ge": [2.4, 2.64]}, "least_and_greatest_bond_angle_deg": [92, 126]}, "at_the_core": {"ang_from_the_core's_middle": 0.7, "clean_site's_Voronoi_volume_percent_over_the_crystal's": 5.3, "clean_site's_neighbours": {"Ge": 4}, "electron's_potential_energy_at_the_clean_site_over_the_far_atoms'_eV": -0.0, "nearest_atoms": "5 Ge at 2.49–2.85 Å", "ang_off_its_site": 0.79, "host_atoms_that_moved_over_0.3_bonds": 0, "Lowdin_charge_e": 0.81, "moment_added_to_the_cell_muB": 1.0, "guest's_Hirshfeld_moment_muB": 0.86, "charge_correction_eV": 0.03, "atoms": ["Ti 0.00 0.00 0.00", "Ge 0.50 -1.32 -2.05", "Ge -0.54 2.04 -1.43", "Ge -0.74 -0.26 2.54", "Ge -2.44 -0.98 -0.44", "Ge 2.77 -0.38 -0.56", "Ge -0.63 2.19 2.65", "Ge -1.76 3.00 0.64", "Ge 2.90 2.09 -0.02", "Ge 1.72 2.99 -1.93", "Ge 1.71 2.92 2.12", "Ge 0.78 -3.69 -1.42", "Ge 0.94 -1.27 3.92", "Ge -4.04 -0.30 1.33", "Ge -2.67 -3.45 0.05"]}, "in_the_perfect_crystal": {"nearest_atoms": "4 Ge at 2.52 Å", "ang_off_its_site": 0.01, "host_atoms_that_moved_over_0.3_bonds": 0, "Lowdin_charge_e": 0.95, "moment_added_to_the_cell_muB": 0.0, "relaxation_volume_from_the_cell's_pressure_ang3": 7.1, "atoms": ["Ti 0.00 0.00 0.00", "Ge 1.20 -0.84 2.05", "Ge 1.19 -0.84 -2.05", "Ge -2.38 -0.84 0.00", "Ge 0.01 2.52 0.00", "Ge 0.01 0.00 4.03", "Ge 0.01 0.00 -4.03", "Ge -3.50 0.00 2.02", "Ge -3.50 0.00 -2.02", "Ge -1.16 3.30 -2.02", "Ge -1.16 3.30 2.02", "Ge -2.33 -3.30 0.00", "Ge 1.17 -3.30 2.02", "Ge 2.33 3.30 0.00", "Ge 1.17 -3.30 -2.02", "Ge 3.50 0.00 -2.02", "Ge 3.50 0.00 2.02"]}}, "notes_on_the_results": {"doubts": ["With the guest replaced by Ge again, the dislocation relaxed up to 0.40 eV below the clean cell in r²SCAN. In every method such a fall is taken off the binding of each state whose core has changed in that way, which the main one's hasn't. A state that is only about halfway there is unsure by the whole fall, and a level includes any difference between its two charges' falls.", "In r²SCAN the clean cell would itself take up charge at that Fermi level, so the neutral line isn't the true reference there.", "Our DFT code warned of gap_may_close in HSE06 and the dielectric-dependent r²SCAN hybrid."]}, "run_times": ["r²SCAN relaxation of the host alone in the dipole's cell, with a search for lower electronic states, in our DFT code (576 atoms): 391 s on 32 vCPUs (AMD EPYC).", "a search of a defect's sites and shapes, with the learned potential PET-MAD, 2 runs (576 atoms): 336 to 408 s each on 16 vCPUs (AMD EPYC).", "r²SCAN relaxation of the defect in the dipole's cell, with a search for lower electronic states, in our DFT code, 21 runs (576 atoms): 50 to 138 s each on one H100.", "relaxations with a learned potential, and not DFT, 8 runs (576 atoms): 4 to 18 s each on one shared H100.", "r²SCAN relaxation of the host after the guest has left, in the dipole's cell, with a search for lower electronic states, in our DFT code, 2 runs (576 atoms): 31 to 37 s each on one H100.", "HSE06 single point of the defect in the dipole's cell, with a search for lower electronic states, in our DFT code, 3 runs (576 atoms): 101 to 377 s each on one H100.", "HSE06 single point of the host alone in the dipole's cell, with a search for lower electronic states, in our DFT code (576 atoms): 47 s on one H200.", "r²SCAN relaxation of carriers that the clean core traps, in the dipole's cell, with a search for lower electronic states, in our DFT code, 2 runs (576 atoms): 489 to 642 s each on 32 vCPUs (AMD EPYC).", "dielectric-dependent r²SCAN hybrid single point of the defect in the dipole's cell, with a search for lower electronic states, in our DFT code (576 atoms): 126 s on one H100.", "dielectric-dependent r²SCAN hybrid single point of the host alone in the dipole's cell, with a search for lower electronic states, in our DFT code (576 atoms): 63 s on one H100.", "r²SCAN relaxation of the host alone in the perfect supercell, with a search for lower electronic states, in our DFT code (576 atoms): 359 s on 32 vCPUs (AMD EPYC).", "r²SCAN relaxation of the defect in the perfect supercell, with a search for lower electronic states, in our DFT code, 8 runs (576 atoms): 55 to 144 s each on one H100.", "HSE06 single point of the defect in the perfect supercell, with a search for lower electronic states, in our DFT code, 2 runs (576 atoms): 109 to 255 s each on one H100.", "HSE06 single point of the host alone in the perfect supercell, with a search for lower electronic states, in our DFT code (576 atoms): 46 s on one H200.", "dielectric-dependent r²SCAN hybrid single point of the defect in the perfect supercell, with a search for lower electronic states, in our DFT code (576 atoms): 77 s on one H100.", "dielectric-dependent r²SCAN hybrid single point of the host alone in the perfect supercell, with a search for lower electronic states, in our DFT code (576 atoms): 62 s on one H200."]}